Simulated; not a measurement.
{"formula": "YbZn2Sb2", "space_group": "P-3m1", "property": "Bader charges", "method": {"name": "r²SCAN+rVV10, with Bader's analysis of the density", "program": "our DFT code", "known_error": "In our tests on over 100 crystals, our DFT code's and VASP's mean charges of an element differed by 0.01 e in the median, and by about 0.3 e at most, in perchlorates, where our DFT code's match a calculation with all the electrons."}, "notes": ["A Bader charge is not an oxidation state: in a salt it's usually smaller, and in an alloy it also counts how the atoms share the space.", "Our own script averages the atoms' charges, and gives any maximum of the density on a bond between two like atoms of a non-metal or metalloid to those atoms.", "Electrons between the atoms, as in an electride, count as an atom's unless the density has a maximum there.", "The values leave out spin–orbit coupling.", "The remaining notes are on the crystal's structure and ground state.", "r²SCAN binds trivalent Yb too weakly, by about 0.6 eV for each Yb atom beyond its usual error, and divalent YbCl₂ by 0.4, in our tests against measurement."], "caution": "The crystal's structure or ground state is in some doubt; see the notes after the results.", "values": {"mean_charges_e": {"Yb": 1.4, "Zn": 0.36, "Sb": -1.06}, "mean_basin_volumes_Å3": {"Yb": 17.9, "Zn": 17.2, "Sb": 35.3}}, "structure": {"cell": {"a": 4.439, "c": 7.192}, "sites": [["Yb", "1a", 0, 0, 0], ["Zn", "2d", "1/3", "2/3", 0.363], ["Sb", "2d", "1/3", "2/3", 0.7459]], "relaxed_in": "r²SCAN+rVV10", "starting_structure": "a calculated one from the Materials Project"}, "ground_state": {"method": "r²SCAN+rVV10", "program": "our DFT code", "energy_above_hull_meV_per_atom": 0, "magnetic_order": "none"}, "notes_on_the_results": {"notes": ["The remaining notes are on the crystal's structure and ground state.", "r²SCAN puts ytterbium's filled 4f states too high, which often closes a gap. In that functional the crystal's electrons nearly fill whole bands, so the real one may well be a semiconductor.", "Spin–orbit coupling takes the ground state's density of states at the Fermi level from 0.23 to 1.01 per eV per atom. So large a change may come from a sharp peak, and is then unreliable."]}, "run_times": {"this_property": ["Our DFT code, r²SCAN+rVV10 single point with Bader charges (5 atoms, 847 k-points): 26 s on 4 vCPUs (AMD EPYC)."]}}